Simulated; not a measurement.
{"formula": "Ba6AsS4", "space_group": "Cmcm", "property": "magnetic moments under pressure", "method": {"name": "r²SCAN+rVV10, from cells of slightly less and more volume with the shape and atoms relaxed, at 0 K", "program": "dft", "known_error": "In our tests of r²SCAN on three strongly magnetic metals, the net moment's fall with pressure was within 12% of the measured one in two of them, but three times too small in YFe₂, and in 29 crystals whose d ln m/d ln V was 1 or more, another meta-GGA found no magnetic order in half, and typically differed by a factor of two in the rest."}, "notes": ["The remaining notes are on the crystal's structure and ground state.", "r²SCAN+rVV10 can give a metal moments that are too large, or that the real one lacks, and can choose the wrong order."], "caution": "The crystal's structure or ground state is in some doubt; see the notes after the results.", "values": {"log_moment_slope_with_log_volume": 0.89, "hydrostatic_bulk_modulus_GPa": 36.5}, "structure": {"cell": {"a": 4.554, "b": 14.806, "c": 22.777}, "sites": [["Ba", "4a", 0, 0, 0], ["Ba", "4c", 0, 0.1796, 0.25], ["Ba", "8f", 0, 0.2743, 0.585], ["Ba", "8f", 0, 0.4519, 0.1664], ["As", "4c", 0, 0.8421, 0.25], ["S", "8f", 0, 0.0918, 0.1243], ["S", "8f", 0, 0.3618, 0.0419]], "relaxed_in": "r²SCAN+rVV10", "starting_structure": "a calculated one from the Alexandria database"}, "ground_state": {"method": "r²SCAN+rVV10", "program": "dft", "energy_above_hull_meV_per_atom": 37, "magnetic_order": "ferromagnetic", "kind_of_order_is_decided_in_this_method": false}, "notes_on_the_results": {"notes": ["With 2% less and more volume (steps of 0.02 in ln V), and the shape and atoms relaxed, in the same magnetic order, the pressure changes by +0.76 and −0.70 GPa, which is a bulk modulus of 36.5 GPa. Each 1% of volume changes a by 0.27%, b by 0.34% and c by 0.39%.", "The integral of the spin density's size, which is 0.09 μB per atom, changes by −1.80% when squeezed and by +1.76% when stretched, so d ln m/d ln V is 0.89. The net moment changes by −0.019 and +0.019 μB per formula unit.", "The remaining notes are on the crystal's structure and ground state.", "The magnetic order is undecided, since a rougher run with opposed spins, which are slight within the atomic spheres, ended near or below parallel spins and wasn't followed up.", "The ground state's bands, in r²SCAN+rVV10, touch or overlap only slightly, and that functional can close a real gap."]}, "run_times": {"this_property": ["r²SCAN+rVV10 relaxation in a fixed cell, 6 runs (22 atoms, 225 k-points, spin-polarised): from 2.1 min (3 steps) to 3.3 min (4 steps) on 16 vCPUs (Intel Xeon), summing to 16 min."]}}